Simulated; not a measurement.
{"material": "amorphous Hf₇₀Sc₁₈Al₁₂ oxynitride with 50% N", "nominal_atomic_percent": {"Al": 4.84, "Hf": 28.23, "N": 29.84, "O": 29.84, "Sc": 7.26}, "how_its_cells_were_made": "The learned potential PET-MAD-S 1.6 cooled 6 melts of about 101 atoms (starting temperature 4400 to 4500 K) at 96 to 290 K/ps, with its pressure corrected to DFT's, to 45% of their starting temperature, and then to 300 K in a few ps. VASP, in r²SCAN+rVV10 without spin, then relaxed each glass's atoms and volume at 0 K. Springs kept the hot anions from pairing. So fast a quench leaves more disorder than a real glass has, and the composition may really crystallise or unmix.", "cell": "Number 4 of 6. One cell's values scatter about the glass's.", "atoms_in_the_cell": {"Al": 5, "Hf": 28, "N": 30, "O": 29, "Sc": 7}, "structure": {"method": "A learned potential's quench, last relaxed in r²SCAN+rVV10 by our DFT code.", "cubic_cell_side_angstrom": 10.768, "positions_angstrom": {"Al": [[0.74, 4.92, 3.46], [3.31, 6.76, 10.38], [1.29, 4.24, 0.4], [2.85, 0.9, 10.63], [1.62, 5.87, 8.54]], "Hf": [[8.48, 0.97, 3.6], [9.24, 9.07, 9.33], [5.58, 1.96, 10.58], [6.15, 4.92, 10.47], [5.2, 10.64, 2.44], [8.54, 6.19, 3.18], [0.83, 8.61, 0.71], [3.18, 0.72, 7.48], [1.79, 10.7, 4.12], [5.92, 7.15, 1.68], [5.78, 4.03, 2.89], [3.08, 2.72, 2.11], [9.05, 6.23, 0.01], [9.77, 3.61, 9.05], [4.73, 2.78, 5.68], [0.96, 3.01, 6.55], [2.55, 5.84, 5.7], [3.22, 8.02, 2.91], [7.75, 8.93, 4.76], [10.05, 0.33, 6.71], [8.56, 9.09, 1.67], [10.74, 8.25, 3.9], [1.47, 8.58, 7.52], [3.27, 3.62, 8.93], [9.58, 6.4, 6.73], [8.82, 3.42, 1.7], [5.6, 6.42, 5.04], [6.8, 0.6, 7.38]], "N": [[4.45, 2.62, 3.67], [4.98, 3.61, 1.06], [6.71, 2.62, 6.26], [9.9, 9.99, 0.31], [7.23, 7.94, 3.02], [8.03, 5.12, 9.31], [7.45, 2.81, 3.2], [5.2, 6.81, 10.34], [3.67, 10.0, 3.89], [6.55, 0.16, 0.7], [3.08, 9.53, 7.05], [4.79, 6.18, 2.98], [2.99, 2.75, 6.97], [2.43, 5.18, 10.11], [7.46, 5.5, 1.44], [5.27, 3.81, 9.02], [3.96, 1.25, 9.26], [0.85, 6.7, 6.86], [0.73, 4.21, 8.23], [9.73, 4.53, 3.38], [9.38, 1.48, 1.85], [9.33, 9.78, 3.51], [9.86, 7.45, 1.91], [1.38, 9.19, 2.72], [4.74, 8.86, 1.62], [9.15, 7.25, 4.96], [6.19, 8.24, 5.92], [10.23, 4.54, 0.22], [7.72, 8.22, 10.58], [2.0, 2.5, 0.14]], "O": [[6.28, 5.87, 6.96], [1.75, 4.31, 2.16], [3.66, 7.45, 5.06], [6.69, 10.61, 3.8], [8.6, 7.8, 7.74], [4.86, 0.66, 6.39], [0.14, 9.87, 8.16], [1.64, 1.39, 2.79], [2.46, 7.41, 1.06], [2.28, 7.61, 9.11], [9.63, 1.83, 5.0], [10.12, 2.1, 7.53], [1.31, 0.96, 6.1], [4.02, 1.04, 1.21], [1.37, 4.26, 5.02], [4.36, 4.79, 5.4], [10.5, 7.49, 9.9], [10.07, 1.93, 10.08], [7.48, 2.91, 0.22], [0.54, 9.43, 5.48], [8.96, 4.49, 6.76], [7.08, 5.19, 4.35], [8.18, 10.6, 6.0], [1.4, 6.58, 3.87], [1.78, 10.33, 0.08], [6.06, 9.61, 8.39], [6.93, 1.69, 8.99], [3.08, 5.42, 7.57], [8.6, 0.0, 8.43]], "Sc": [[4.49, 9.37, 5.69], [6.58, 7.58, 7.93], [8.35, 1.02, 10.48], [6.89, 4.14, 7.69], [5.88, 9.25, 10.39], [0.33, 1.05, 0.85], [8.35, 3.54, 5.0]]}}, "density": {"method": "The volume that VASP's r²SCAN+rVV10 gave after the learned potential's quench.", "known_error": "It was 4% from the measured density (root mean square) in 45 oxide glasses and dense films.", "g_per_cm3": 8.42}, "thermal_conductivity": {"method": "Calculated by the harmonic theory of Allen and Feldman, in r²SCAN+rVV10 without spin, by our plane-wave PAW DFT code. That relaxed the cell's atoms again at its volume, to 0.003 eV/Å, and found its force constants by perturbation theory, at 500 eV and Γ. They were interpolated to 4×4×4 wavevectors, with the long-ranged forces of the Born charges. A mode's diffusivity sums its couplings to the others by the heat flux, and we gave that sum's delta function a Gaussian's standard deviation of 1.2 meV, which is four spacings of the lower half of the modes. The modes have Bose–Einstein statistics, and the structure is frozen at every temperature. Anharmonicity, the long free paths of sound waves, any electrons' heat and a film's interfaces are left out.", "known_error": "It usually reads low, and it failed its check on films. For about 55 bulk oxide glasses at room temperature, it gave a median 0.8 of the measured value, and 0.65 to 1.1 for eight in ten. About a quarter of those were measured as diffusivities, which we multiplied by our own heat capacities. For 19 oxide and nitride films the median was 0.8 too, but that range was 0.5 to 1.6, and it predicted the changes between one laboratory's films no better than assuming none. In–Zn and In–Ga–Zn oxides read 0.45 to 0.75, and no oxide of Hf or Zr could be checked. Other temperatures are nearly unchecked, and the cold values can be much lower still, as Si₃N₄'s was at 100 K.", "at_300_k_w_per_m_k": 0.792, "along_x_y_and_z_at_300_k_w_per_m_k": [0.753, 0.823, 0.799], "by_temperature_w_per_m_k": {"100 K": 0.369, "150 K": 0.519, "200 K": 0.638, "250 K": 0.727, "300 K": 0.792, "400 K": 0.874, "500 K": 0.92, "600 K": 0.948}}, "dielectric_response": {"method": "Perturbation theory in r²SCAN+rVV10 by our DFT code, on a shifted 2×2×2 mesh, with the ions' part from the harmonic modes at Γ. One soft mode can dominate that part in a cell.", "known_error": "These weren't themselves checked against measurements. In 356 oxide cells both constants were a median 2% above those of a method in VASP, whose static constant erred by about 25% against measured oxides. That one was 1.6 to 1.8 times too high for five of nine films with much La or Zr, and only 0.4 to 0.6 of the four highest measured constants, those of Nb₂O₅, SrTa₂O₆, LaLuO₃ and a bismuth borate.", "electronic_dielectric_constant": 5.83, "static_dielectric_constant": 25.8, "mean_born_charges_e": {"Al": 2.89, "Hf": 4.82, "N": -3.29, "O": -2.66, "Sc": 3.75}}, "notes_on_the_results": {"remarks": ["1 of the 6 melts showed Bragg peaks at first, and ended amorphous only when cooled again, faster."]}, "run_times": ["r²SCAN+rVV10 relaxation, perturbation theory with a field and Allen–Feldman sums in our DFT code (99 atoms): 775 s on 16 vCPUs (AMD EPYC)."]}